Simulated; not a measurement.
{"formula": "Pd2CuZn6", "space_group": "P6/mmm", "property": "optical response and colour of a metal", "method": {"name": "r²SCAN", "program": "dft", "known_error": "In our tests on 21 metals, its reflectance near 633 nm missed the measured one by 4 percentage points in the median, but by 19 to 28 in copper, TiN and AuAl₂, and in an earlier test by 38 in VN."}, "notes": ["The spectrum is that of independent particles, without local fields or spin–orbit coupling. The free electrons' damping isn't calculated, but taken as 0.1 eV. The transitions between bands are smeared by 0.1 eV, and their lifetimes, which would smooth peaks and dips, are left out.", "A reflectance is a flat surface's at normal incidence, and the colour is that of its mirror reflection in daylight. They and ε are means over polarisations. The film is free-standing and has that mean ε, and the sunlight is AM1.5G. The sphere is far smaller than the wavelength, and a value for a range is a mean over photon energy. The dip is the lowest clear local minimum from 390 to 750 nm, and its place is only rough.", "The lowest plasmon is taken as the first energy at which ε₁ rises through zero with an ε₂ under 2, or under 5 if that zero is sharp. The strongest peak of energy loss can lie far higher. Over 8 eV ε₁ often grazes zero, so the plasmon can be many eV wide, and another zero could have counted. Its energy hasn't been tested against measurement."], "values": {"unscreened_plasma_energy_of_free_electrons_eV": 7.19, "least_unscreened_plasma_energy_over_polarisations_eV": 5.94, "polarisation_of_plasmon_and_onset": "across c", "lowest_plasmon_eV": 13.56, "interband_onset_eV": null, "reflectance_percent": {"450 nm": 48, "550 nm": 57, "633 nm": 71, "650 nm": 73}, "permittivity_at_633_nm": {"ε1": -10, "ε2": 11}, "dip_in_reflectance": {"wavelength_nm": 430, "reflectance_percent": 47}, "interband_ε2": {"0.5 eV": 64, "0.75 eV": 35, "1 eV": 14, "1.25 eV": 9.8, "1.5 eV": 9.5, "2 eV": 9.2, "3 eV": 12, "5 eV": 6.6}, "plasmonic_quality_−ε1/ε2_at_633_nm": 0.99, "colour_CIELAB": {"L*": 81, "a*": 4, "b*": 10, "C*": 11}, "sunlight_absorbed_by_an_opaque_piece_percent": 30, "daylight_through_a_10_nm_film_percent": 38, "width_of_hyperbolic_range_eV": 0.0, "absorption_of_a_small_sphere_in_water_um2_per_um3": {"400 to 700 nm": 21, "700 to 1350 nm": 3.8}, "mean_interband_ε2_from_800_to_2500_nm": 24}, "structure": {"cell": {"a": 7.272, "c": 2.695}, "sites": [["Pd", "2c", "1/3", "2/3", 0], ["Cu", "1a", 0, 0, 0], ["Zn", "6k", 0.3324, 0, 0.5]], "relaxed_in": "r²SCAN", "starting_structure": "a calculated one from the Alexandria database"}, "ground_state": {"method": "r²SCAN", "program": "dft", "energy_above_hull_meV_per_atom": 94, "magnetic_order": "none"}, "notes_on_the_results": {"notes": ["The free electrons' plasma energy is 7.19 eV (7.7 across c and 5.9 along c). The plasmon is given for light polarised across c, where the crystal conducts best. With the transitions between bands, the lowest plasmon lies at 13.56 eV, where that polarisation's ε₁ rises through zero and ε₂, with the free electrons' part, is 1.0.", "Up to 8 eV, the mean ε₂ of the transitions between bands has local peaks of 15 at 1.8 eV and 12 at 3.2 eV. For light polarised across c, the ε₂ of the transitions between bands is already over 1 at 0.3 eV, the lowest energy that is looked at, so no onset is given. A clear window, in which it stays under 1 just above the plasmon, is looked for only where the plasmon lies under 5 eV.", "At 633 nm, by axis, ε is −13 + 7.4i across c and −4.9 + 17i along c. Depending on the polarisation, it reflects 78% across c and 57% along c, a contrast of 21 points.", "The absorption of a small sphere of it in water has no strong, clear peak between 0.5 and 5 eV, but rises to 81 μm² per μm³ by 5 eV. The sphere's plasmon needs ε₁ near −3.5 and a small ε₂.", "From 2.09 eV to 2.63 eV, ε₁ is negative for one polarisation and positive for another, and that is the widest of several such stretches. But to count as hyperbolic it has to be larger in size than ε₂ in both, and no such range is 0.05 eV wide. Within that stretch it comes nearest at 2.36 eV, where ε is −6.8 + 7.5i across c and 6.7 + 16i along c."]}, "run_times": {"this_property": ["r²SCAN single point with independent-particle optics (9 atoms, 576 k-points, 115 bands, k·p interpolation between the k-points): 70 s on 4 vCPUs (AMD EPYC)."]}}